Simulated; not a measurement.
{"formula": "Nb6FeRu", "space_group": "I4/mmm", "property": "magnetic ground state among collinear orders", "method": {"name": "r²SCAN", "program": "dft", "known_error": "On metals of V to Ni other than oxides and halides in our tests, it told rightly whether a magnet has a net moment or is an antiferromagnet in 82 of 96, made strong magnets' net moments 14% too large on average, and gave moments to 13 of 22 that have no magnetic order. Its competing phases and elements may have used any of our builds. Put on one zero, their energies agreed within 0.13 meV per atom in nine of ten, but about one magnetic run in fifty ended in another state."}, "notes": ["The moments are spins alone, and a site's is that within a sphere whose radius is about 0.4 of its atom's shortest bond.", "A label such as Nb2 counts that element's sites, in the structure's order.", "r²SCAN puts the magnetic metals Cr, Fe and Co too low in energy beside many of their compounds, so one that has been made can seem unstable, most of all where that element is among its competing phases.", "Plain r²SCAN's moments in the antiferromagnetic metals that we tested were about right where the measured ones are large, but 1 to 2 μB too high where those are about 2 μB or less. Plain r²SCAN also gives moments, small or large, to many metals that have no magnetic order."], "caution": "Some of these results are doubtful; see the notes after them.", "structure": {"cell": {"a": 4.56, "c": 12.836}, "sites": [["Nb", "4e", 0, 0, 0.2488], ["Nb", "8g", 0, 0.5, 0.1206], ["Fe", "2a", 0, 0, 0], ["Ru", "2b", 0, 0, 0.5]], "relaxed_in": "r²SCAN", "starting_structure": "a calculated one from the Alexandria database"}, "values": {"magnetic_order": "antiferromagnetic", "kind_of_order_is_decided_in_this_method": true, "net_moment_μB_per_formula_unit": 0.0, "site_moments_μB": {"Nb2": [0.2, -0.2], "Fe": [2.29, -2.29], "Ru": [0.25, -0.25]}, "list_of_orders": [{"order": "the ground state's order (spins opposed in none of the Fe–Fe pairs at 4.56 Å and all at 7.19 Å)", "energy_meV_per_magnetic_atom": -38}, {"order": "parallel spins", "energy_meV_per_magnetic_atom": 0}, {"order": "spins opposed in all of the Fe–Fe pairs at 4.56 Å and half at 7.19 Å", "energy_meV_per_magnetic_atom": 31}, {"order": "spins opposed in half of the Fe–Fe pairs at 4.56 Å and half at 7.19 Å", "energy_meV_per_magnetic_atom": 96}]}, "ground_state": {"method": "r²SCAN", "program": "dft", "energy_above_hull_meV_per_atom": 56}, "notes_on_the_results": {"notes": ["By their coarse meshes of k-points, the list's energies can be several meV off.", "Spins are parallel out to 6.45 Å, and opposed in all of the Fe–Fe pairs at 7.18 Å and in none at 9.12 Å. The spins form alternating (001) layers, 6.4 Å apart.", "This is the lowest state found from nine collinear starts. The list's distances and energies, per Fe, are from rougher runs with fewer k-points, on the structure relaxed from parallel spins. With the two compared states relaxed and with the full k-points, this state lies 49 meV per Fe below parallel spins. The list leaves out the state without moments, which lies at +419."]}}